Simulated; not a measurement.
{"material": "amorphous B₆₆Ba₁₇Si₁₇ oxide", "nominal_atomic_percent": {"B": 26.4, "Ba": 6.8, "O": 60.0, "Si": 6.8}, "how_its_cells_were_made": "The learned potential PET-MAD-S 1.6 cooled 6 melts of about 99 atoms (starting temperature 2900 to 3700 K) at 78 to 100 K/ps, with its pressure corrected to DFT's, to 45% of their starting temperature, and then to 300 K in a few ps. VASP, in r²SCAN+rVV10 without spin, then relaxed each glass's atoms and volume at 0 K. Springs kept the hot anions from pairing. So fast a quench leaves more disorder than a real glass has, and the composition may really crystallise or unmix.", "caution": "Some of these results are doubtful; see the notes after them.", "cells": 6, "density": {"method": "The volume that VASP's r²SCAN+rVV10 gave after the learned potential's quench.", "known_error": "It was 4% from the measured density (root mean square) in 45 oxide glasses and dense films.", "g_per_cm3": 2.98}, "thermal_conductivity": {"method": "Calculated by the harmonic theory of Allen and Feldman, in r²SCAN+rVV10 without spin, by our plane-wave PAW DFT code. That relaxed each cell's atoms again at its volume, to 0.003 eV/Å, and found its force constants by perturbation theory, at 500 eV and Γ. They were interpolated to 4×4×4 wavevectors, with the long-ranged forces of the Born charges. A mode's diffusivity sums its couplings to the others by the heat flux, and we gave that sum's delta function a Gaussian's standard deviation of 1.7 to 1.8 meV, which is four spacings of the lower half of the modes. The modes have Bose–Einstein statistics, and the structure is frozen at every temperature. Anharmonicity, the long free paths of sound waves, any electrons' heat and a film's interfaces are left out.", "known_error": "It usually reads low, and it failed its check on films. For about 55 bulk oxide glasses at room temperature, it gave a median 0.8 of the measured value, and 0.65 to 1.1 for eight in ten. About a quarter of those were measured as diffusivities, which we multiplied by our own heat capacities. For 19 oxide and nitride films the median was 0.8 too, but that range was 0.5 to 1.6, and it predicted the changes between one laboratory's films no better than assuming none. In–Zn and In–Ga–Zn oxides read 0.45 to 0.75, and no oxide of Hf or Zr could be checked. Other temperatures are nearly unchecked, and the cold values can be much lower still, as Si₃N₄'s was at 100 K.", "numerical_tests": "In tests on three to fourteen oxide cells each, other k-points, a higher cutoff or HSE06 moved the value at 300 K by under 2%. Twice the atoms moved Al₂O₃'s by 2%, and SiO₂'s by −1 ± 8%. VASP's force constants, with our own sum, agreed within 3% in two cells.", "at_300_k_w_per_m_k": 0.551, "its_standard_error_over_the_cells": 0.03, "by_cell_at_300_k_w_per_m_k": {"1": 0.49, "2": 0.6, "3": 0.507, "4": 0.674, "5": 0.456, "6": 0.579}, "thermal_diffusivity_at_300_k_mm2_per_s": 0.309, "by_temperature_w_per_m_k": {"100 K": 0.298, "150 K": 0.385, "200 K": 0.452, "250 K": 0.506, "300 K": 0.551, "400 K": 0.62, "500 K": 0.668, "600 K": 0.703}}, "minimum_thermal_conductivity": {"method": "Cahill and Pohl's formula, for comparison, with the speeds of sound from Voigt's averages of VASP's r²SCAN+rVV10 elastic constants. For those a learned potential proposed how the ions follow a strain.", "known_error": "For about 75 oxides and nitrides, the value at 300 K was a median 1.0 times the measured one, and 0.7 to 1.6 for eight in ten. Such cells' Young's moduli average about a fifth under the measured ones, so the speeds are probably a tenth low.", "longitudinal_and_transverse_speeds_km_per_s": [4.51, 2.44], "at_300_k_w_per_m_k": 0.86, "at_high_temperature_w_per_m_k": 0.94}, "thermodynamics": {"method": "Our harmonic sums over the same r²SCAN+rVV10 modes of our DFT code, at constant volume.", "known_error": "They weren't checked against measurements. They leave out anharmonicity, expansion, the glass transition and the configurational entropy.", "heat_capacity_j_per_g_k": {"100 K": 0.256, "150 K": 0.359, "200 K": 0.449, "250 K": 0.529, "300 K": 0.598, "400 K": 0.71, "500 K": 0.791, "600 K": 0.85}, "vibrational_entropy_at_300_k_j_per_k_and_mole_of_atoms": 15.7, "zero_point_energy_mev_per_atom": 113.0}, "vibrations": {"method": "Our sums over the same harmonic r²SCAN+rVV10 modes and Allen–Feldman diffusivities of our DFT code, with the cells pooled. A participation ratio is 1 where all atoms share a mode's energy equally.", "known_error": "They weren't checked against measurements. In four cells of various glasses, VASP's wavenumbers agreed within about 5 cm⁻¹ (root mean square). So small a cell describes the lowest band poorly, and overstates a localised mode's participation ratio.", "columns": ["per cent of the modes", "their mean diffusivity in mm²/s", "per cent of the conductivity at 300 K", "their mean participation ratio at Γ", "per cent of the infrared intensity at Γ, by the Born charges of every cell"], "by_wavenumber_per_cm": {"0 to 100": [10.4, 0.492, 28.7, 0.21, 0.5], "100 to 200": [13.2, 0.335, 24.3, 0.32, 1.6], "200 to 300": [8.9, 0.301, 13.7, 0.32, 1.0], "300 to 400": [7.5, 0.286, 9.8, 0.34, 1.2], "400 to 500": [7.6, 0.253, 7.6, 0.35, 2.6], "500 to 600": [7.3, 0.21, 5.0, 0.32, 2.9], "600 to 700": [7.9, 0.18, 3.8, 0.25, 3.5], "700 to 800": [6.6, 0.171, 2.5, 0.25, 3.5], "800 to 900": [4.1, 0.208, 1.4, 0.22, 5.7], "900 to 1000": [4.6, 0.182, 1.1, 0.18, 10.1], "1000 to 1100": [5.0, 0.173, 0.8, 0.18, 12.8], "1100 to 1200": [4.0, 0.123, 0.4, 0.14, 9.5], "1200 to 1300": [2.8, 0.18, 0.3, 0.11, 12.2], "1300 to 1400": [4.4, 0.193, 0.3, 0.13, 17.6], "1400 to 1500": [4.5, 0.261, 0.3, 0.13, 11.7], "1500 to 1600": [1.1, 0.211, 0.0, 0.07, 2.1], "1600 to 1700": [0.1, 0.028, 0.0, 0.03, 0.2], "1900 to 2000": [0.1, 0.069, 0.0, 0.02, 0.4], "2000 to 2100": [0.2, 0.033, 0.0, 0.02, 0.7]}}, "dielectric_response": {"method": "Perturbation theory in r²SCAN+rVV10 by our DFT code, on a shifted 2×2×2 mesh, with the ions' part from the harmonic modes at Γ. One soft mode can dominate that part in a cell, so these are medians over every cell.", "known_error": "These weren't themselves checked against measurements. In 356 oxide cells both constants were a median 2% above those of a method in VASP, whose static constant erred by about 25% against measured oxides. That one was 1.6 to 1.8 times too high for five of nine films with much La or Zr, and only 0.4 to 0.6 of the four highest measured constants, those of Nb₂O₅, SrTa₂O₆, LaLuO₃ and a bismuth borate.", "electronic_dielectric_constant": 2.47, "static_dielectric_constant": 6.5, "mean_born_charges_e": {"B": 2.21, "Ba": 2.63, "O": -1.63, "Si": 3.23}}, "notes_on_the_results": {"caution": ["In these cells, as last relaxed in r²SCAN+rVV10 by our DFT code, boron has only two neighbours within 2 Å at 4 of 156 sites. The learned potential's fast quench often leaves such atoms, which a real glass needn't have. In r²SCAN+rVV10, cells with them typically have a harmonic mode at 1,800 to 2,100 cm⁻¹, which cells without them lack."]}, "run_times": ["r²SCAN+rVV10 relaxation, perturbation theory with a field and Allen–Feldman sums in our DFT code, 6 runs (97 to 100 atoms): 365 to 516 s each on 16 vCPUs (AMD EPYC)."]}